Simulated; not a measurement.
{"material": "amorphous SiO₂/largely crystalline HfO₂ with an oxide layer of 75% Gd and 25% Lu", "family": "dipole layers between amorphous silica and largely crystalline hafnia", "design": {"dopant": "Gd", "codopant": "Lu", "share": 25}, "added_cations_1e14_per_cm2": {"Gd": 5.44, "Lu": 1.81}, "method": "Learned potentials made this structure. NEP89 quenched the two films, and PET-MAD relaxed them, and then, with every mass set to 25 u, melted the middle of the stack at 5000 K, held it at 3200 K for 4.5 ps, cooled it to 1400 K in 9 ps and then to 100 K, and relaxed it. r²SCAN in VASP at 420 eV (PAW, Γ point, dipole correction) then relaxed it for up to 12 steps, towards 0.12 eV/Å. Atoms tagged 0 stayed where the potentials put them, and those tagged 2 moved as one body. A threshold shift is the vacuum step of a blank, which is the same stack with a layer of HfO₂, less this stack's. The learned potential is poor for open 4f shells, so it melted Y in place of Gd, and only the DFT relaxation tells the two apart. There Gd is trivalent, with its 4f electrons held in the core, so their levels are left out of the gap. Our DFT code has no PAW file of Eu, Gd or Yb with 4f in the core, so VASP calculated these cells. The undoped ones are our DFT code's.", "check_against_measurements": "This method missed its check: for six elements, differences between mean shifts were 0.32 V off, where 0.25 was allowed and predicting no change gives 0.44. That supports a large change's direction, and not its size. The other quantities are unchecked. Measured with Gd alone, in other stacks: about −0.35 V from a cap of unknown dose, though +0.11 V without the gate's silicon overlayer (Caraveo-Frescas et al., Applied Physics Letters, 2012). No measured shift was compared for Lu.", "limits": "There is no silicon channel, gate metal or fixed charge, and the layer was put at the interface by hand. The potentials have no explicit long-range electrostatics. PET-MAD's energies favour large dipoles more than r²SCAN's do, so it probably exaggerates differences between layers. The slab's free faces can set its gap. The melt's height is fixed by an assumed volume for each oxide, which the added thickness mostly repeats.", "note": "This is one small glass. Its step scatters from glass to glass by 0.6 to 1.2 V, depending on the layer, so only the mean of many is a prediction. A state's shares are of its weight inside VASP's PAW spheres, and another division would give other shares.", "zero_of_the_shifts": "The blank only adds HfO₂ to HfO₂, which should shift nothing, yet its vacuum step lies 0.26 ± 0.05 V from that of the stack with no layer, for an unknown cause. So the zero of these shifts is unsure by about that much, and those from the blank were mostly more negative than the measured ones.", "threshold_shift_of_all_cells_V": {"mean": -0.464, "standard_error": 0.085, "cells": 128, "mean_from_the_stack_with_no_layer": -0.2}, "r2SCAN": {"vacuum_step_hafnia_less_silica_eV": -1.779, "slab_gap_eV": 3.286, "highest_filled_state_shares": {"O": 0.91, "Si": 0.0, "Hf": 0.0, "Lu": 0.01, "Gd": 0.07}, "lowest_empty_state_shares": {"O": 0.14, "Si": 0.0, "Hf": 0.86, "Lu": 0.0, "Gd": 0.0}, "threshold_shift_V": 0.194, "largest_force_left_eV_per_angstrom": 0.135, "dopants": {"Gd": {"effective_coordination_number": 5.64, "oxygen_bond_angstrom": 2.304, "share_of_its_oxygens_on_Si": 0.42, "share_of_its_oxygens_on_Hf": 0.61}, "Lu": {"effective_coordination_number": 4.79, "oxygen_bond_angstrom": 2.148, "share_of_its_oxygens_on_Si": 0.78, "share_of_its_oxygens_on_Hf": 0.33}}, "Si_O_Si_bridges": 40, "oxygens_on_one_Si": 16, "O_O_bonds": 0}, "structure_from_the_learned_potentials": {"cell_angstrom": [10.5, 10.5, 29.0], "elements": "O O Si O O O O Si O O O Si O O O Si O Si Si O O O O O O O Si O Si Si O O O Si O O Si O Si O Si O O O O Si O O Si O Si O O O O Si O O Si O O Si Si O O Si Si O Si Si O O O Hf O Hf O Hf Hf Hf Hf Hf O O O O O Hf O O O O O O O Hf O Hf O Hf O Hf O O Hf O Hf O Hf O O O Hf O O O O Hf O O O O O Hf O Hf Hf O O O Hf O Hf O O O O Hf O Hf O O O O Lu O O Gd Gd O O Gd O O Lu O Gd O O O Gd O O Gd", "tags": "01110110011110011111010011011001010100000110011000001100011110110000110111122212122222121112121122212221112212111122212212121121121111112222212111111111111111111111", "positions_angstrom": [[8.967, 6.445, 8.149], [0.213, 0.83, 13.481], [2.976, 2.672, 14.858], [4.976, 6.795, 9.71], [9.405, 0.626, 8.035], [8.658, 6.184, 12.34], [9.39, 4.789, 10.315], [9.169, 3.607, 6.28], [5.308, 5.463, 5.321], [9.916, 4.739, 15.574], [7.758, 8.536, 12.995], [7.629, 7.351, 11.902], [3.613, 8.152, 11.559], [7.286, 8.563, 7.912], [1.901, 3.538, 7.562], [0.504, 10.4, 12.151], [7.373, 0.416, 9.884], [2.015, 4.294, 8.987], [9.015, 0.041, 9.544], [2.794, 9.564, 9.656], [4.008, 9.13, 7.401], [3.679, 4.666, 9.114], [6.119, 5.39, 7.754], [0.86, 5.498, 8.822], [4.916, 10.36, 11.216], [3.948, 3.076, 13.653], [3.455, 10.267, 8.397], [0.714, 6.35, 11.449], [3.423, 9.727, 11.127], [6.698, 5.622, 6.202], [3.082, 10.198, 5.239], [10.036, 0.346, 10.858], [2.336, 0.606, 7.573], [0.819, 0.769, 15.036], [7.866, 4.524, 5.855], [2.184, 10.44, 11.922], [9.377, 0.523, 6.408], [7.292, 7.122, 5.846], [1.704, 3.716, 5.959], [3.676, 7.601, 5.106], [1.979, 0.696, 5.978], [0.274, 8.894, 12.736], [5.995, 7.034, 12.135], [3.804, 6.419, 7.286], [4.608, 0.813, 8.92], [6.877, 0.96, 15.234], [10.45, 4.414, 12.949], [8.884, 2.026, 5.955], [8.414, 7.812, 8.823], [9.402, 3.874, 7.865], [4.685, 5.792, 8.477], [0.396, 0.261, 5.83], [1.921, 3.392, 10.299], [6.396, 1.362, 16.804], [2.661, 4.949, 5.396], [9.754, 5.168, 8.77], [0.123, 4.007, 5.597], [6.762, 2.29, 14.365], [0.542, 4.726, 14.438], [3.807, 5.592, 11.845], [7.733, 7.481, 10.284], [7.172, 8.71, 6.278], [9.965, 5.411, 11.725], [5.558, 2.38, 10.736], [8.358, 9.813, 5.909], [4.127, 9.036, 5.785], [3.829, 6.07, 5.703], [2.122, 2.226, 5.402], [4.62, 6.836, 11.292], [5.743, 0.906, 10.165], [5.762, 9.239, 5.612], [9.436, 8.976, 9.255], [7.284, 4.658, 20.167], [8.334, 6.004, 16.129], [4.197, 8.286, 16.482], [3.786, 9.38, 22.36], [0.285, 5.499, 23.839], [2.033, 1.544, 23.463], [3.87, 8.189, 18.534], [7.282, 4.136, 22.37], [5.362, 5.454, 19.774], [2.035, 6.796, 23.468], [9.024, 5.547, 21.888], [7.286, 7.944, 23.894], [9.022, 0.296, 21.876], [0.284, 7.942, 23.89], [3.599, 6.737, 19.943], [0.284, 4.133, 22.365], [9.825, 7.492, 15.97], [2.261, 7.062, 17.733], [7.171, 1.528, 19.804], [5.537, 8.266, 22.079], [5.714, 7.118, 18.73], [2.033, 5.546, 21.884], [0.329, 4.422, 20.281], [3.05, 6.678, 15.759], [7.282, 2.691, 23.892], [7.284, 9.382, 22.36], [9.031, 3.02, 22.076], [9.182, 5.559, 19.702], [9.033, 8.266, 22.076], [0.283, 9.381, 22.361], [7.279, 0.249, 23.834], [1.889, 4.427, 17.984], [7.233, 8.402, 18.085], [7.259, 9.458, 20.197], [9.03, 1.546, 23.462], [5.532, 3.02, 22.078], [2.165, 0.348, 19.701], [5.536, 5.548, 21.886], [5.479, 9.651, 18.192], [9.444, 1.815, 18.57], [0.264, 3.031, 17.656], [2.41, 9.73, 18.076], [3.786, 0.246, 23.833], [2.036, 3.017, 22.073], [0.284, 2.69, 23.885], [8.935, 0.3, 19.708], [5.531, 0.297, 21.874], [3.785, 7.941, 23.89], [7.24, 8.065, 16.181], [2.034, 8.267, 22.076], [5.344, 4.011, 18.389], [5.536, 6.795, 23.472], [8.292, 6.7, 18.239], [3.515, 3.211, 18.31], [5.532, 1.542, 23.463], [3.669, 7.556, 14.087], [3.611, 4.234, 20.193], [0.276, 0.249, 23.832], [5.634, 0.33, 19.825], [0.347, 10.016, 20.119], [1.855, 5.729, 19.614], [8.954, 9.494, 18.195], [7.025, 6.091, 14.591], [9.298, 4.332, 18.136], [7.281, 5.5, 23.85], [9.033, 6.797, 23.472], [3.781, 2.689, 23.892], [3.784, 4.133, 22.366], [2.031, 0.294, 21.88], [1.689, 2.04, 18.783], [3.784, 5.499, 23.842], [7.211, 4.389, 16.51], [1.87, 7.376, 12.766], [3.812, 9.58, 20.259], [3.699, 2.547, 16.349], [3.782, 3.456, 11.405], [7.388, 3.008, 18.112], [4.236, 5.241, 15.868], [0.249, 1.862, 16.074], [5.853, 8.078, 14.442], [0.634, 9.78, 15.625], [0.232, 6.919, 19.466], [9.29, 9.002, 14.54], [4.108, 1.401, 19.037], [0.372, 8.466, 17.593], [2.451, 1.086, 14.836], [5.647, 10.338, 14.872], [8.259, 0.154, 15.176], [4.323, 0.202, 16.513], [1.693, 3.644, 14.853], [1.41, 6.143, 14.471], [5.896, 4.2, 14.834]]}, "structure_after_r2SCAN": {"cell_angstrom": [10.5, 10.5, 29.0], "elements": "O O Si O O O O Si O O O Si O O O Si O Si Si O O O O O O O Si O Si Si O O O Si O O Si O Si O Si O O O O Si O O Si O Si O O O O Si O O Si O O Si Si O O Si Si O Si Si O O O Hf O Hf O Hf Hf Hf Hf Hf O O O O O Hf O O O O O O O Hf O Hf O Hf O Hf O O Hf O Hf O Hf O O O Hf O O O O Hf O O O O O Hf O Hf Hf O O O Hf O Hf O O O O Hf O Hf O O O O Lu O O Gd Gd O O Gd O O Lu O Gd O O O Gd O O Gd", "tags": "01110110011110011111010011011001010100000110011000001100011110110000110111122212122222121112121122212221112212111122212212121121121111112222212111111111111111111111", "positions_angstrom": [[8.967, 6.445, 8.149], [0.097, 0.894, 13.397], [2.788, 2.664, 14.797], [4.938, 6.808, 9.695], [9.405, 0.626, 8.035], [8.581, 6.211, 12.303], [9.327, 4.782, 10.288], [9.169, 3.607, 6.28], [5.308, 5.463, 5.321], [9.74, 4.703, 15.51], [7.62, 8.564, 12.939], [7.538, 7.363, 11.866], [3.501, 8.061, 11.5], [7.286, 8.563, 7.912], [1.901, 3.538, 7.562], [0.366, 10.398, 12.124], [7.338, 0.354, 9.864], [2.004, 4.291, 8.98], [8.98, 0.033, 9.518], [2.746, 9.574, 9.636], [4.008, 9.13, 7.401], [3.669, 4.662, 9.106], [6.119, 5.39, 7.754], [0.86, 5.498, 8.822], [4.835, 10.306, 11.206], [3.783, 2.985, 13.594], [3.455, 10.267, 8.397], [0.637, 6.329, 11.452], [3.349, 9.654, 11.117], [6.698, 5.622, 6.202], [3.082, 10.198, 5.239], [9.978, 0.377, 10.817], [2.336, 0.606, 7.573], [0.608, 0.778, 14.97], [7.866, 4.524, 5.855], [2.061, 10.253, 11.95], [9.377, 0.523, 6.408], [7.292, 7.122, 5.846], [1.704, 3.716, 5.959], [3.676, 7.601, 5.106], [1.979, 0.696, 5.978], [0.018, 8.92, 12.717], [5.912, 7.03, 12.095], [3.804, 6.419, 7.286], [4.608, 0.813, 8.92], [6.677, 0.933, 15.112], [10.274, 4.355, 12.893], [8.884, 2.026, 5.955], [8.414, 7.812, 8.823], [9.402, 3.874, 7.865], [4.685, 5.792, 8.477], [0.396, 0.261, 5.83], [1.871, 3.359, 10.263], [6.155, 1.324, 16.674], [2.661, 4.949, 5.396], [9.754, 5.168, 8.77], [0.123, 4.007, 5.597], [6.591, 2.271, 14.256], [0.365, 4.718, 14.365], [3.854, 5.48, 11.845], [7.684, 7.497, 10.258], [7.172, 8.71, 6.278], [9.866, 5.402, 11.698], [5.591, 2.321, 10.762], [8.358, 9.813, 5.909], [4.127, 9.036, 5.785], [3.829, 6.07, 5.703], [2.122, 2.226, 5.402], [4.544, 6.781, 11.265], [5.731, 0.853, 10.175], [5.762, 9.239, 5.612], [9.44, 8.969, 9.256], [7.034, 4.639, 20.017], [8.157, 5.974, 16.059], [3.989, 8.233, 16.381], [3.528, 9.36, 22.191], [0.027, 5.479, 23.671], [1.775, 1.524, 23.294], [3.642, 8.153, 18.409], [7.024, 4.116, 22.201], [5.114, 5.431, 19.622], [1.777, 6.776, 23.299], [8.766, 5.526, 21.719], [7.028, 7.924, 23.726], [8.764, 0.276, 21.708], [0.026, 7.922, 23.721], [3.366, 6.701, 19.809], [0.026, 4.113, 22.196], [9.634, 7.45, 15.886], [2.044, 7.013, 17.625], [6.918, 1.48, 19.659], [5.279, 8.246, 21.91], [5.477, 7.091, 18.605], [1.775, 5.525, 21.715], [0.078, 4.375, 20.114], [2.823, 6.669, 15.646], [7.024, 2.671, 23.723], [7.026, 9.362, 22.191], [8.773, 3.0, 21.907], [8.94, 5.536, 19.565], [8.775, 8.246, 21.907], [0.025, 9.361, 22.192], [7.021, 0.229, 23.665], [1.662, 4.395, 17.862], [6.984, 8.388, 17.969], [7.005, 9.43, 20.059], [8.772, 1.525, 23.293], [5.274, 2.999, 21.909], [1.928, 0.32, 19.544], [5.278, 5.528, 21.717], [5.237, 9.615, 18.065], [9.218, 1.838, 18.48], [0.024, 3.053, 17.555], [2.186, 9.694, 17.945], [3.528, 0.226, 23.664], [1.778, 2.996, 21.904], [0.026, 2.669, 23.716], [8.684, 0.303, 19.555], [5.273, 0.276, 21.705], [3.527, 7.921, 23.721], [7.058, 8.048, 16.082], [1.776, 8.246, 21.907], [5.07, 3.997, 18.259], [5.278, 6.775, 23.304], [8.079, 6.728, 18.168], [3.26, 3.165, 18.218], [5.274, 1.522, 23.294], [3.392, 7.626, 14.013], [3.353, 4.213, 20.06], [0.018, 0.228, 23.664], [5.388, 0.293, 19.68], [0.098, 9.989, 19.941], [1.625, 5.701, 19.477], [8.664, 9.525, 18.048], [6.956, 6.112, 14.471], [9.041, 4.361, 17.974], [7.023, 5.479, 23.681], [8.775, 6.776, 23.303], [3.523, 2.668, 23.723], [3.526, 4.113, 22.198], [1.773, 0.274, 21.711], [1.446, 2.003, 18.634], [3.526, 5.478, 23.673], [6.934, 4.417, 16.368], [1.66, 7.506, 12.728], [3.564, 9.54, 20.113], [3.501, 2.566, 16.281], [3.742, 3.354, 11.366], [7.126, 2.998, 17.954], [4.056, 5.278, 15.639], [0.03, 1.882, 15.988], [5.643, 8.052, 14.356], [0.394, 9.782, 15.53], [0.003, 6.88, 19.372], [9.07, 8.975, 14.5], [3.852, 1.368, 18.944], [0.119, 8.456, 17.544], [2.251, 1.074, 14.815], [5.455, 10.311, 14.739], [8.067, 0.143, 15.08], [4.079, 0.184, 16.37], [1.526, 3.653, 14.777], [1.195, 6.156, 14.357], [5.744, 4.238, 14.575]]}, "run_times": ["melt and quench of 2 cells with the learned potential PET-MAD, 64 runs (164 atoms): 1,991 to 5,593 s each on 4 vCPUs (AMD EPYC, Intel Xeon).", "r²SCAN relaxation in VASP, 128 runs (164 atoms): 2,190 to 6,919 s each on 16 vCPUs (AMD EPYC, Intel Xeon).", "a step, with no result as it stopped with an error, 8 runs: 3,705 to 4,633 s each on 16 vCPUs (AMD EPYC, Intel Xeon)."]}